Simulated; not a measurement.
{"formula": "H5As3O10", "space_group": "P-1", "property": "one free layer's structure and bands, and the energy to peel it off the crystal", "method": {"name": "r²SCAN+rVV10, with HSE06 for the gap that is marked so", "program": "dft", "known_error": "In our tests its exfoliation energies lay within the wide scatter of measurements for three crystals and 35% under the one measurement for a fourth, the gaps of 11 monolayers were on average a fifth narrower than tunnelling spectra give on a substrate (which itself narrows them), and the ionisation energies of three dichalcogenides were within 0.15 eV of the usual values on a substrate, so that with the narrow gaps their affinities came out 0.4 to 0.6 eV too large, while wide-gap BN's ionisation energy was 1.5 eV too small. Those tests were all without HSE06."}, "notes": ["Energies are for each Å² that the layer has in the crystal.", "The layers touch through hydrogen atoms and may be held by hydrogen bonds, which hold none of the crystals in our tests.", "The layer's values leave out spin–orbit coupling.", "The shortest contact between the crystal's layers is H–O.", "The layer was relaxed with about 14 Å of vacuum between its images, keeping its symmetry, and wasn't tested for distortions or unstable vibrations. Its cell is converged to about 0.3% by its stress, with any steps made between relaxations in fixed cells.", "The space group and the ground state are the bulk crystal's, as are the sizes of the errors in the later notes, though their warnings about the method hold for the layer too.", "The remaining notes are on the crystal's structure and ground state.", "The gap in r²SCAN+rVV10 is typically 20 to 30% too narrow, by our tests."], "caution": "Some of these results are doubtful; see the notes after them.", "values": {"exfoliation_energy_meV_per_Å2": 35.0, "exfoliation_energy_meV_per_atom": 64, "exfoliation_energy_without_relaxing_the_layer_meV_per_Å2": 56.4, "layer_band_gap_eV": 4.5, "layer_gap_is_direct": true, "layer_valence_top_at": "Γ", "layer_conduction_bottom_at": "Γ", "layer_band_gap_hse06_eV": 5.8, "layer_ionisation_energy_eV": 8.03, "layer_electron_affinity_eV": 3.52, "layer_magnetic_order": "none", "layer_thickness_between_outermost_nuclei_Å": 5.82, "layer_strain_when_freed_percent": {"least": -9.0, "greatest": 6.4}, "layer_spacing_in_the_crystal_Å": 5.42, "shortest_contact_between_layers_Å": 1.64}, "structure": {"free_layer": {"layer_group_in_its_standard_setting": "p-1", "cell": {"a": 4.626, "b": 7.197, "gamma": 106.72}, "columns": ["element", "x", "y", "height_Å"], "atoms": [["H", 0.3552, 0.6384, -2.912], ["H", 0.2567, 0.2465, -1.391], ["H", 0.0, 0.0, 0.0], ["H", 0.7433, 0.7535, 1.391], ["H", 0.6448, 0.3615, 2.912], ["As", 0.1158, 0.7521, -1.33], ["As", 0.5, 0.5, 0.0], ["As", 0.8842, 0.2479, 1.33], ["O", 0.2704, 0.7472, -2.885], ["O", 0.769, 0.5879, -1.424], ["O", 0.2365, 0.3756, -1.212], ["O", 0.0893, 0.9751, -1.098], ["O", 0.3576, 0.7126, -0.155], ["O", 0.6424, 0.2874, 0.155], ["O", 0.9107, 0.0249, 1.098], ["O", 0.7635, 0.6244, 1.212], ["O", 0.231, 0.4121, 1.424], ["O", 0.7296, 0.2528, 2.885]], "relaxed_in": "r²SCAN+rVV10"}, "bulk_crystal": {"cell": {"a": 4.666, "b": 5.645, "c": 7.128, "alpha": 100.49, "beta": 98.02, "gamma": 100.67}, "sites": [["H", "1a", 0, 0, 0], ["H", "2i", 0.2205, 0.6654, 0.8937], ["H", "2i", 0.439, 0.301, 0.3294], ["As", "1f", 0.5, 0, 0.5], ["As", "2i", 0.1079, 0.2591, 0.7727], ["O", "2i", 0.0004, 0.794, 0.021], ["O", "2i", 0.1817, 0.7349, 0.3979], ["O", "2i", 0.3228, 0.5515, 0.8169], ["O", "2i", 0.3097, 0.1987, 0.3945], ["O", "2i", 0.334, 0.0633, 0.7229]], "relaxed_in": "r²SCAN+rVV10", "starting_structure": "a measured one from the Crystallography Open Database"}}, "ground_state": {"method": "r²SCAN+rVV10", "program": "dft", "energy_above_hull_meV_per_atom": 0, "magnetic_order": "none"}, "notes_on_the_results": {"notes": ["The layer changes its shape when it's freed, with atoms moving by up to 2.1 Å.", "The crystal's layers may have a better stacking, from which peeling would take more, but the search for it didn't settle.", "Where the edges lie is less sure than the gap, since other valleys may come close.", "In HSE06, by the DFT code, at the same positions and without spin–orbit coupling, the layer's gap is 5.80 eV, direct or nearly so. The crystal's gap in HSE06 is 5.54 eV."]}, "run_times": {"this_property": ["r²SCAN+rVV10 single point, 16 runs (18 atoms): from 4 s to 8 s (both of those: 100 k-points) on 16 vCPUs (AMD EPYC), summing to 1.8 min.", "r²SCAN+rVV10 relaxation in a fixed cell, 9 runs (18 atoms, 20 k-points, cell with vacuum): from 9 s (5 steps) to 21 s (16 steps) on 16 vCPUs (AMD EPYC), summing to 2.0 min.", "r²SCAN+rVV10 single point with band energies, 2 runs (18 atoms, 20 k-points, cell with vacuum): 8 s (bands at 14 k-points) and 16 s (bands at 77 k-points) on 16 vCPUs (AMD EPYC).", "HSE06 single point (18 atoms, 12 k-points, cell with vacuum): 14 s on 32 vCPUs (AMD EPYC).", "HSE06 single point with band energies (18 atoms, 30 k-points, bands at 2 k-points): 12 s on 16 vCPUs (AMD EPYC).", "Together these used 77 vCPU-minutes."]}}